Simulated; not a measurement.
{"formula": "ScCoB4", "space_group": "Pbam", "property": "vacancy", "of": {"defect": "Sc vacancy", "charge": 0}, "method": {"name": "r²SCAN supercell, relaxed in a fixed cell", "program": "dft", "known_error": "In 25 pure metals the vacancy's energy was 0.3 eV from the measured one on average and up to 1.1 eV off; no alloy or metallic compound was checked, and of magnetic compounds only two oxides, whose O vacancies were 0.3 and 0.9 eV too high."}, "notes": ["It is in a supercell of 96 atoms that repeats every 8.6 Å.", "In the compound the chemical potential of Sc is at most its element's, and wherever it is lower, the vacancy costs less by as much."], "structure": {"cell": {"a": 5.757, "b": 11.142, "c": 3.204}, "sites": [["Sc", "4g", 0.13, 0.1497, 0], ["Co", "4g", 0.1363, 0.41, 0], ["B", "4h", 0.0215, 0.6936, 0.5], ["B", "4h", 0.1133, 0.5477, 0.5], ["B", "4h", 0.1353, 0.9684, 0.5], ["B", "4h", 0.2115, 0.814, 0.5]], "relaxed_in": "r²SCAN", "starting_structure": "a calculated one from the Materials Project"}, "values": {"formation_energy_with_its_atom_put_in_its_element_eV": 4.67, "the_same_with_no_atom_moved_eV": 4.87, "element_as": "hcp Sc (space group P6_3/mmc, ferromagnetic in r²SCAN, unlike the real metal; the moments lower that metal by about 40 meV per Sc atom)", "change_of_net_moment_muB": 0.0}, "ground_state": {"method": "r²SCAN", "program": "dft", "energy_above_hull_meV_per_atom": 0, "magnetic_order": "none"}, "notes_on_the_results": {"notes": ["Relaxing moves the nearest atoms: 14 B by 0.03 Å inwards on average; 2 Co by 0.02 Å outwards.", "A learned potential (PET-OMat) gave DFT its first guess, and found no other low minimum by pushing the atoms around this vacancy."]}, "run_times": {"this_property": ["The learned potential PET-OMat, relaxations of a supercell with a vacancy (95 atoms, 1 defect position): 26 s on 16 vCPUs (Intel Xeon).", "r²SCAN relaxation in a fixed cell, 2 runs (32 k-points): 56 s (96 atoms, 4 steps) and 57 s (95 atoms, 5 steps) on 16 vCPUs (AMD EPYC).", "r²SCAN single point, 5 runs: from 25 s (24 atoms, 768 k-points) to 3.8 min (95 atoms, 32 k-points, spin-polarised) on 16 vCPUs (AMD EPYC), summing to 11 min.", "r²SCAN single point (24 atoms, 128 k-points): 19 s on 4 vCPUs (AMD EPYC).", "Together these used 3.7 vCPU-hours.", "Its runs, timed or not, include those on the perfect crystal, but not any shared ones behind its element's energy."]}}